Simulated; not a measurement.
{"formula": "TlCuAlF6", "space_group": "C2", "property": "electric field gradients and quadrupole couplings", "method": {"name": "r²SCAN+U (U = 3 eV on Cu)", "program": "dft", "known_error": "In our tests on 74 crystals, none a known magnet or with a U, 83 quadrupole couplings lay typically 10% from the measured ones, but small ones can be far off, and in four salts with nearly degenerate d orbitals Fe's Mössbauer splittings were mostly 1.6 to 3 times too large."}, "notes": ["The gradients are for atoms at rest. Vzz is the tensor's principal value of largest size. A coupling is the size of eQVzz/h, for the isotope's tabulated quadrupole moment Q (Stone, IAEA, INDC(NDS)-0833, 2021). A site's number counts its element's sites in the structure's order.", "Spin–orbit coupling is left out, which can move the gradients at and beside Tl. In our tests it moved some heavy elements' by next to nothing, and Bi's in Bi₂Se₃ by over half.", "We haven't compared a gradient at Tl with measurement, so the known error doesn't cover it.", "The gradients are those of the magnetic state, whose order, uneven filling of the orbitals or slight distortion can give a site a gradient or an asymmetry that the structure's symmetry forbids. Where it makes a site's atoms differ, the largest is given. An NQR line leaves out the hyperfine field of that order, which would split it.", "The remaining notes are on the crystal's structure and ground state.", "In our tests on five chlorides and bromides, the gap in r²SCAN with a U was up to 1.5 eV too narrow. We have tested no fluoride, whose gap may be several eV too narrow.", "r²SCAN+U can choose the wrong magnetic order, or give one to a crystal that really has none.", "Where Cu is beyond divalent, the gap and the moments can be false: r²SCAN with a U gave both to LaCuO₃, whose films are paramagnetic metals (Wang et al., arXiv:2504.07369, 2025).", "With a U, an order of the d orbitals can distort a crystal far more than it really does."], "caution": "Some of these results are doubtful; see the notes after them.", "values": {"sites": {"Tl": {"Vzz_1e21_V_per_m2": -8.71, "asymmetry": 0.17}, "Cu": {"Vzz_1e21_V_per_m2": 29.6, "asymmetry": 0.01, "Vzz_axis": "towards a neighbouring F", "isotope": "63Cu", "quadrupole_coupling_size_MHz": 158, "highest_NQR_line_MHz": 78.8}, "Al": {"Vzz_1e21_V_per_m2": -0.43, "asymmetry": 0.56, "isotope": "27Al", "quadrupole_coupling_size_MHz": 1.54, "highest_NQR_line_MHz": 0.437}, "F1": {"Vzz_1e21_V_per_m2": -5.82, "asymmetry": 0.88}, "F2": {"Vzz_1e21_V_per_m2": -7.77, "asymmetry": 0.92}, "F3": {"Vzz_1e21_V_per_m2": -5.81, "asymmetry": 0.75}}}, "structure": {"cell": {"a": 5.095, "b": 9.027, "c": 6.055, "beta": 90.45}, "sites": [["Tl", "2a", 0, 0, 0], ["Cu", "2b", 0, 0.331, 0.5], ["Al", "2b", 0, 0.6661, 0.5], ["F", "4c", 0.135, 0.521, 0.3332], ["F", "4c", 0.18, 0.8081, 0.3393], ["F", "4c", 0.2218, 0.1845, 0.3155]], "relaxed_in": "r²SCAN+U (U = 3 eV on Cu)", "starting_structure": "a calculated one from the Alexandria database"}, "ground_state": {"method": "r²SCAN+U", "program": "dft", "energy_above_hull_meV_per_atom": 35, "magnetic_order": "ferromagnetic", "kind_of_order_is_decided_in_this_method": false}, "notes_on_the_results": {"notes": ["By Löwdin's projections, Cu's d orbitals hold 9.15 electrons, and dxy + dx²−y² − (dxz + dyz)/2 − dz² is +0.81, with z along the axis of Vzz. These counts move charge from anions to cations, so they compare only between sites with like neighbours, and to about 0.03 electron. A positive imbalance makes Vzz more positive, but uneven p orbitals, which aren't counted, often outweigh it.", "Where the asymmetry is near 1, Vzz's sign and axis say little.", "The remaining notes are on the crystal's structure and ground state.", "The crystal's relaxation began in space group P312 with 9 atoms in the primitive cell, and didn't keep that symmetry.", "The magnetic order is undecided, since the lowest states are too close to rank with confidence.", "The electrons with a U may settle in several states, and this is the lowest that a search found in this cell."]}, "run_times": {"this_property": ["r²SCAN+U single point with electric field gradients (9 atoms, 320 k-points, spin-polarised): 37 s on 16 vCPUs (Intel Xeon).", "r²SCAN+U single point (9 atoms, 320 k-points, spin-polarised): 39 s on 16 vCPUs (Intel Xeon).", "Together these used 20 vCPU-minutes."]}}